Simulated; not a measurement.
{"formula": "CaCu2F11", "space_group": "I4/mcm", "property": "Bader charges", "method": {"name": "r²SCAN, with Bader's analysis of the density", "program": "our DFT code", "known_error": "In our tests on over 100 crystals, our DFT code's and VASP's mean charges of an element differed by 0.01 e in the median, and by about 0.3 e at most, in perchlorates, where our DFT code's match a calculation with all the electrons."}, "notes": ["Sites are numbered by element in the order of the structure's list, and are given only where an element's atoms differ by 0.05 e or more.", "A Bader charge is not an oxidation state: in a salt it's usually smaller, and in an alloy it also counts how the atoms share the space.", "Our own script averages the atoms' charges, and gives any maximum of the density on a bond between two like atoms of a non-metal or metalloid to those atoms.", "The remaining notes are on the crystal's structure and ground state.", "DFT overbinds the F₃⁻ ion. In our test of the free ion, F⁻ and F₂ bind by 1.03 eV in CCSD(T), but by 1.76 in r²SCAN and 1.24 in HSE06. So a crystal that holds it can seem more stable than it is, by about that difference for each ion. In our tests on three salts of Br₃⁻ and I₃⁻, which are measured from the solid halogens, r²SCAN and HSE06 differed by under 0.1 eV, against 0.6 to 0.7 for those of F₃⁻.", "r²SCAN can choose the wrong magnetic order, or give one to a crystal that really has none."], "caution": "The crystal's structure or ground state is in some doubt; see the notes after the results.", "values": {"mean_charges_e": {"Ca": 1.75, "Cu": 1.79, "F": -0.48}, "charges_of_unlike_sites_e": {"F1": -0.16, "F2": -0.32, "F3": -0.57}, "mean_basin_volumes_Å3": {"Ca": 11.5, "Cu": 7.0, "F": 13.8}}, "structure": {"cell": {"a": 8.766, "c": 9.86}, "sites": [["Ca", "4a", 0, 0, 0.25], ["Cu", "8h", 0.2009, 0.7009, 0], ["F", "4d", 0, 0.5, 0], ["F", "8h", 0.3546, 0.8546, 0], ["F", "32m", 0.0939, 0.2072, 0.3744]], "relaxed_in": "r²SCAN", "starting_structure": "a calculated one from the Alexandria database"}, "ground_state": {"method": "r²SCAN", "program": "our DFT code", "energy_above_hull_meV_per_atom": 132, "magnetic_order": "antiferromagnetic"}, "notes_on_the_results": {"notes": ["The basins leave out 6% of the cell, where the density is under 0.001 electrons per bohr³.", "The remaining notes are on the crystal's structure and ground state.", "Without a U, the gap in r²SCAN of a compound with moments on an open d shell can be several times too narrow."]}, "run_times": {"this_property": ["Our DFT code, r²SCAN single point with Bader charges (28 atoms, 5×5×5 k-mesh, spin-polarised): 50 s on 16 vCPUs (AMD EPYC)."]}}